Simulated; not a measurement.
{"formula": "K4Ge(P2S6)2", "space_group": "C2/c", "property": "the band gap in LAK, TASK, mTASK or HLE17, semilocal stand-ins for a hybrid", "method": {"name": "a meta-GGA made for gaps, starting from the crystal as relaxed in r²SCAN+rVV10", "program": "VASP 6.6.1", "settings": {"functional": "LAK"}, "run_in": "LAK", "in_general": "Each meta-GGA is self-consistent on the ground state's structure and magnetic order, without spin–orbit coupling. Against measured gaps, our mean signed errors for s–p semiconductors and for insulators over 4.5 eV were: TASK +0.1 and −0.5 eV, mTASK +0.4 and +0.5, LAK −0.2 and −2.4, HLE17 −0.3 and −1.7, and r²SCAN −0.6 and −2.5. All were low for oxides with empty d shells, and TASK averaged −0.7 in oxides and fluorides. VASP gives the levels, and our own scripts find the band edges. Any check in GPAW calls Libxc through a wrapper of our own for LAK and HLE17, and makes some of its PAW files afresh."}, "structure": {"cell": {"a": 11.992, "b": 7.764, "c": 23.176, "beta": 99.81}, "sites": [["K", "8f", 0.0972, 0.0883, 0.1857], ["K", "8f", 0.1845, 0.4766, 0.545], ["Ge", "4e", 0, 0.541, 0.25], ["P", "8f", 0.0963, 0.2844, 0.8748], ["P", "8f", 0.1494, 0.437, 0.3839], ["S", "8f", 0.0409, 0.2999, 0.4199], ["S", "8f", 0.0678, 0.323, 0.6789], ["S", "8f", 0.0789, 0.2067, 0.9532], ["S", "8f", 0.1444, 0.3748, 0.2918], ["S", "8f", 0.1915, 0.1484, 0.8289], ["S", "8f", 0.1906, 0.0686, 0.5777]], "relaxed_in": "r²SCAN+rVV10", "starting_structure": "a measured one from the Crystallography Open Database"}, "values": {"band_gap_in_LAK_in_eV": 2.67, "excess_of_the_least_direct_gap_over_the_band_gap_in_LAK_in_eV": 0.04}, "notes_on_the_results": {"notes": ["Band gap in LAK, by VASP, on the structure that r²SCAN+rVV10 gave: 2.67 eV, indirect, from a point near k = (0.38, 0, −0.61) to a point near k = (0, 0.18, 0). At their nearest, the two edges' k-points lie 0.28 Å⁻¹ apart. The least direct gap is 2.71 eV, at Γ. Here k is in the reciprocal axes of the conventional cell.", "Band gap in r²SCAN+rVV10 itself, by our DFT code in the ground state: 2.44 eV, indirect, from a point near k = (0.38, 0, −0.61) to a point near k = (0, 0.18, 0)."]}, "run_times": {"this_calculation": ["VASP, LAK ground state and band-edge search (42 atoms, 12 k-points): 57 min on 16 vCPUs (Intel Xeon)."]}}